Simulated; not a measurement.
{"formula": "Sr2In3PaSe6", "space_group": "C2/m", "property": "electric field gradients and quadrupole couplings", "method": {"name": "r²SCAN+rVV10", "program": "dft", "known_error": "In our tests on 74 crystals, 83 quadrupole couplings of various elements lay typically 10% from the measured ones, and within 25% four times in five, though small ones can be far off."}, "notes": ["The gradients are for atoms at rest. Vzz is the tensor's principal value of largest size. A coupling is the size of eQVzz/h, for the isotope's tabulated quadrupole moment Q (Stone, IAEA, INDC(NDS)-0833, 2021). A site's number counts its element's sites in the structure's order. The gradients are calculated with harder PAW data than usual, which can change the gradients at elements other than Pa by about a tenth.", "Spin–orbit coupling is left out, which can move the gradients at and beside In and Pa. In our tests it moved some heavy elements' by next to nothing, and Bi's in Bi₂Se₃ by over half.", "The remaining notes are on the crystal's structure and ground state.", "Few compounds of Pa have been made, so a missing competing phase is likelier than usual.", "With spin–orbit coupling a gap in r²SCAN+rVV10 is usually too narrow, so it needn't be nearer the real one than the gap without."], "caution": "Some of these results are doubtful; see the notes after them.", "structure": {"cell": {"a": 7.516, "b": 12.934, "c": 7.889, "beta": 107.93}, "sites": [["Sr", "4g", 0, 0.166, 0], ["In", "2c", 0, 0, 0.5], ["In", "4h", 0, 0.3332, 0.5], ["Pa", "2b", 0, 0.5, 0], ["Se", "4i", 0.2748, 0, 0.2286], ["Se", "8j", 0.2222, 0.3501, 0.2158]], "relaxed_in": "r²SCAN+rVV10", "starting_structure": "a calculated one from the Alexandria database"}, "values": {"sites": {"Sr": {"Vzz_1e21_V_per_m2": 1.88, "asymmetry": 0.67, "isotope": "87Sr", "quadrupole_coupling_size_MHz": 13.9, "highest_NQR_line_MHz": 2.23}, "In1": {"Vzz_1e21_V_per_m2": 4.62, "asymmetry": 0.39, "isotope": "115In", "quadrupole_coupling_size_MHz": 86.3, "highest_NQR_line_MHz": 14.2}, "In2": {"Vzz_1e21_V_per_m2": -1.89, "asymmetry": 0.29, "isotope": "115In", "quadrupole_coupling_size_MHz": 35.3, "highest_NQR_line_MHz": 5.84}, "Pa": {"Vzz_1e21_V_per_m2": 8.45, "asymmetry": 0.67, "Vzz_axis": "at 79° to its shortest bond (to Se)"}, "Se1": {"Vzz_1e21_V_per_m2": -3.68, "asymmetry": 0.93}, "Se2": {"Vzz_1e21_V_per_m2": -4.23, "asymmetry": 0.52}}}, "ground_state": {"method": "r²SCAN+rVV10", "program": "dft", "energy_above_hull_meV_per_atom": 72, "magnetic_order": "none"}, "notes_on_the_results": {"notes": ["Where the asymmetry is near 1, Vzz's sign and axis say little.", "The remaining notes are on the crystal's structure and ground state.", "At its size, the gap in r²SCAN+rVV10 is typically 20 to 40% too narrow, by our tests, and can be under half the real one."]}, "run_times": {"this_property": ["r²SCAN+rVV10 single point with electric field gradients (12 atoms, 5×5×5 k-mesh, 800 eV cutoff): 71 s on 16 vCPUs (Intel Xeon)."]}}